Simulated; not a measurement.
{"formula": "WO2(SeO3)", "space_group": "Cc", "property": "band gap under pressure", "method": {"name": "r²SCAN, from cells of slightly less and more volume with the shape and atoms relaxed, at 0 K", "program": "dft", "known_error": "In our tests of r²SCAN on nine mostly stiff crystals without moments, the gap's dE/d ln V was on average 1.0 eV from the measured one and its dE/dP 7 meV per GPa, though a soft crystal's error per GPa can be many times that."}, "notes": ["The slopes leave out spin–orbit coupling, which can change them.", "The remaining notes are on the crystal's structure and ground state.", "The gap in r²SCAN is typically 20 to 30% too narrow, by our tests."], "values": {"gap_slope_with_pressure_meV_per_GPa": -46.2, "gap_slope_with_log_volume_eV": 1.98, "least_direct_gap_slope_with_log_volume_eV": 1.81, "hydrostatic_bulk_modulus_GPa": 42.9}, "structure": {"cell": {"a": 8.623, "b": 6.612, "c": 7.29, "beta": 110}, "sites": [["W", "4a", 0, 0.0064, 0], ["Se", "4a", 0.0294, 0.4428, 0.2886], ["O", "4a", 0.0097, 0.2861, 0.087], ["O", "4a", 0.2076, 0.0254, 0.577], ["O", "4a", 0.229, 0.4341, 0.4119], ["O", "4a", 0.4479, 0.2241, 0.9196], ["O", "4a", 0.4664, 0.4268, 0.2411]], "relaxed_in": "r²SCAN", "starting_structure": "a calculated one from the Alexandria database"}, "ground_state": {"method": "r²SCAN", "program": "dft", "energy_above_hull_meV_per_atom": 45, "band_gap_eV": 2.78, "band_gap_with_spin_orbit_eV": 2.75, "magnetic_order": "none"}, "notes_on_the_results": {"notes": ["With 2% less and more volume (steps of 0.02 in ln V), and the shape and atoms relaxed, the pressure changes by +0.92 and −0.79 GPa, which is a bulk modulus of 42.9 GPa. Each 1% of volume changes a by 0.43%, b by 0.49% and c by 0.10%, and the angles too.", "The r²SCAN gap changes by −39 meV when squeezed and by +41 meV when stretched, so dE/d ln V is 1.98 eV and dE/dP is −46.2 meV per GPa.", "The least direct gap changes by −35 meV when squeezed and by +37 meV when stretched, so its dE/d ln V is 1.81 eV and its dE/dP is −42.3 meV per GPa."]}, "run_times": {"this_property": ["r²SCAN relaxation in a fixed cell, 9 runs (14 atoms, 196 k-points): from 21 s (4 steps) to 46 s (7 steps) on 16 vCPUs (AMD EPYC), summing to 4.5 min.", "r²SCAN single point with band energies, 3 runs (14 atoms, 48 k-points, bands at 45 k-points): 22 to 23 s each on 4 vCPUs (AMD EPYC), summing to 67 s.", "Together these used 77 vCPU-minutes."]}}